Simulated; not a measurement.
{"formula": "La2O2S", "space_group": "P6_3/mmc", "property": "band gap under pressure", "method": {"name": "r²SCAN, from cells of slightly less and more volume with the shape and atoms relaxed, at 0 K", "program": "dft", "known_error": "In our tests of r²SCAN on nine mostly stiff crystals without moments, the gap's dE/d ln V was on average 1.0 eV from the measured one and its dE/dP 7 meV per GPa, though a soft crystal's error per GPa can be many times that."}, "notes": ["The remaining notes are on the crystal's structure and ground state.", "The gap in r²SCAN is typically 20 to 30% too narrow, by our tests."], "values": {"gap_slope_with_pressure_meV_per_GPa": 23.2, "gap_slope_with_log_volume_eV": -2.42, "least_direct_gap_slope_with_log_volume_eV": -2.92, "hydrostatic_bulk_modulus_GPa": 104}, "structure": {"cell": {"a": 4.04, "c": 14.154}, "sites": [["La", "4f", "1/3", "2/3", 0.1084], ["O", "4f", "1/3", "2/3", 0.5632], ["S", "2b", 0, 0, 0.25]], "relaxed_in": "r²SCAN", "starting_structure": "a calculated one from the Alexandria database"}, "ground_state": {"method": "r²SCAN", "program": "dft", "energy_above_hull_meV_per_atom": 29, "band_gap_eV": 3.18, "magnetic_order": "none"}, "notes_on_the_results": {"notes": ["With 2% less and more volume (steps of 0.02 in ln V), and the shape and atoms relaxed, the pressure changes by +2.17 and −1.98 GPa, which is a bulk modulus of 104 GPa. Each 1% of volume changes a by 0.33% and c by 0.33%.", "The r²SCAN gap changes by +46 meV when squeezed and by −50 meV when stretched, so dE/d ln V is −2.42 eV and dE/dP is 23.2 meV per GPa.", "The least direct gap changes by +56 meV when squeezed and by −61 meV when stretched, so its dE/d ln V is −2.92 eV and its dE/dP is 28.1 meV per GPa.", "The remaining notes are on the crystal's structure and ground state.", "The crystal lies 29 meV per atom above another structure of this formula, a measured one (COD 2106402) in space group P-3m1."]}, "run_times": {"this_property": ["r²SCAN relaxation in a fixed cell, 3 runs (10 atoms, 243 k-points): from 10 s (1 step) to 18 s (4 steps) on 4 vCPUs (AMD EPYC), summing to 43 s.", "r²SCAN relaxation in a fixed cell, 2 runs (10 atoms, 243 k-points): 7 s (4 steps) and 7 s (2 steps) on 16 vCPUs (AMD EPYC).", "r²SCAN single point with band energies, 3 runs (10 atoms, 72 k-points, bands at 27 k-points): 11 to 13 s each on 4 vCPUs (AMD EPYC), summing to 37 s.", "Together these used 9.1 vCPU-minutes."]}}